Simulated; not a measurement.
{"film": "amorphous In–Ga–Zn oxide (In:Ga:Zn = 1:1:2)", "defect": "one added H", "method": "Plane-wave PAW DFT in VASP 6.6.1, with the potentials In_d, Ga_d_GW, Zn, O and H, at 450 eV, in a periodic amorphous cell of about 72 metal atoms, made self-consistent at the one k-point (¼, ¼, ¼). Each run begins with a rough one in PBEsol, which in a charged cell gives a BRMIX warning, as it starts from neutral atoms. Every run is a single point at a structure that r²SCAN relaxed in our DFT code, in a cell that a learned potential had quenched. A defect's structure is a minimum from a search about one site. It needn't be the lowest there, nor its charge the stable one. The cell has one defect for about 100 O, and a uniform background cancels any charge. Its O are matched to the perfect film's by the least movement, which also names any vacant site, and a distance from the defect is from the nearest of that site and its H. r²SCAN and LAK are meta-GGAs, and HSE06 is a screened hybrid. A shift is a core electron's binding energy, as XPS sees it, less its element's mean in the perfect cell. An initial-state shift has no hole, and is that of the depth of r²SCAN's 1s level, for the metals too. A shift with the hole comes from the cost in total energy of taking an electron from one atom's O 1s, In 3d, Ga 2p or Zn 2p shell and out of the cell, while the valence electrons relax, without spin, and the atoms and the other core electrons are held. That cost less the 1s level's depth is set against its mean over eight O, or two atoms of that metal, drawn at random from the perfect cell, and the difference is added to the initial-state shift. A defect's cell is aligned with the perfect one on the levels of the half of the atoms that lie furthest from the defect. The atoms described are any hydroxyl's O, the nearest metal to any H on metal and, where electrons are trapped, the nearby metal or pair of metals whose spheres gain most s electrons in r²SCAN. Beside an H, those must also match the metals that hold the electrons in our DFT code. If that leaves no O or no metal, the most changed one is added, which is that within 4 Å whose 1s level the defect moves most, up or down. In, Ga and Zn count as bonded to O within 2.65, 2.35 and 2.5 Å, and to H within 2.45, 2.2 and 2.25, and H to O within 1.3.", "film's_making": "The film is modelled by 8 cubic, periodic and stoichiometric cells of 162 atoms, with no surface and no hydrogen of their own. A learned potential cooled each from a melt, at 30 K/ps from 1,900 to 700 K, at no pressure. Most compositions were cooled more slowly, but those like this one then tend to crystallise. r²SCAN relaxed the cells to zero pressure, though a cube keeps a shear stress of about 1 GPa, and aged them: it put a vacancy (neutral, and +2) or a proton at each O, or a hydride beside each metal atom, relaxed, undid that and relaxed again, and kept any form that was over 0.04 eV lower with no O–O or metal–metal bond. A wider search can still find lower ones. A sputtered or ALD film isn't made so, and its structure may differ.", "known_errors": "An initial-state shift can have the wrong sign beside a defect: in our first 450 or so defects, r²SCAN's hole added 0.4 to 1.0 eV at a hydroxyl, and took 0.3 to 1.0 eV from a metal with trapped electrons, 0.2 ± 0.1 from a hydride's metal and 0.1 ± 0.2 from an O beside a vacancy. Beside a charged defect that was alone, with no free carriers, the shifts would be roughly 0.2 eV higher for each positive charge and lower for each negative one, which can be 100% of them, and that isn't added. The few drawn atoms leave the zero of the shifts with a hole unsure by about 0.04 eV, or 8% of a shift of 0.5 eV. In five defects' cells, a cutoff of 600 eV or four k-points moved r²SCAN's shifts by at most 0.01 eV, or 2% of their mean size. Between gases, such shifts were within about 5% of those of PySCF with all electrons, though each metal had only two or three gases. No larger cell was tried, and no second code has repeated a film.", "lab_check": "Against hydroxyls' measured O 1s shifts in eight crystalline hydroxides and oxyhydroxides, r²SCAN's were 14% (0.16 eV) off on average, mostly too small, which passes our bar of 25%. LAK's and HSE06's were 12% off. In amorphous InGaZnO₄, ZnGa₂O₄ and ZnAl₂O₄, seven separations of O 1s from a metal's line, less the same in that metal's own oxide, were 92% (0.23 eV) off in r²SCAN, which misses that bar, though the sources themselves scatter by 0.1 to 0.3 eV. The shifts of metal–metal bonds in GaSe and InSe had the right sign and were 33% too small, but are too few for a test. No shift at a vacancy or a hydride was checked.", "series": "XPS shifts: added H atoms in amorphous In–Ga–Zn oxide (In:Ga:Zn = 1:1:2)", "cell": {"name": "cell 7, site 108, from a later search", "atoms_with_no_defect": "In18 Ga18 Zn36 O90", "side_Å": 12.91, "film's_density_g/cm³": 5.67}, "charge": "−1", "hydrogen_is": "H on metal", "atoms_within_4_Å_of_the_defect_or_described_below,_by_their_numbers_in_this_cell,_xyz_in_Å": "H 162: 0.00 0.00 0.00; Zn 48: 0.81 1.06 0.90; Ga 26: -0.02 -0.89 -1.52; O 146: -0.55 -2.26 -0.38; O 84: -0.36 0.90 -2.26; O 101: -0.32 1.29 2.47; Zn 43: -2.25 -1.78 0.36; O 78: 1.73 -1.30 -1.96; O 144: 1.60 2.49 -0.06; Ga 35: -1.93 1.67 -1.62; O 87: 2.37 0.21 1.97; O 124: 0.26 -1.96 2.68; Ga 21: -1.98 0.59 2.61; O 141: -2.96 -0.45 1.49; O 154: -3.04 0.24 -1.41; O 108: -1.95 2.77 -0.17; Zn 69: 2.84 -2.14 -0.44; Ga 33: 2.05 -1.54 2.53; O 129: -0.99 -1.74 -3.01; In 8: 0.03 -3.53 1.26; O 119: 2.39 -2.92 1.30", "about_this_form": ["The perfect film here is a lower form of the cell, to which the search for this defect led, though the drawn atoms are the first form's.", "This form came from a search for H on metal, which usually isn't the lowest at this charge: in r²SCAN a hydroxyl beside a metal–metal bond is often lower.", "The film doesn't go back once this defect is undone, so its changes include a lasting rearrangement."], "atoms": [{"line": "O 1s of atom 146", "is": "the most changed O within 4 Å", "neighbours_(and_how_many_O_each_metal_has)": "Ga at 1.86 Å (4 O), Zn at 1.92 Å (4 O), In at 2.16 Å (6 O)", "from_the_defect_Å": 2.36, "in_the_perfect_film": "Ga at 1.85 Å (4 O), Zn at 1.94 Å (4 O), Zn at 2.04 Å (5 O)", "moved_from_there_Å": 1.08, "initial-state_shift_in_r²SCAN_eV": -0.96, "of_which_the_change_from_the_perfect_film_eV": -1.43, "shift_with_the_hole_eV": {"r²SCAN": -1.04, "LAK": -1.04, "HSE06": -1.08}}, {"line": "Zn 2p of atom 48", "is": "the nearest metal to an H on metal", "neighbours": "O at 1.90, 1.95 and 2.08 Å; H at 1.61 Å; nearest metal In at 3.21 Å", "from_the_defect_Å": 1.61, "in_the_perfect_film": "O at 1.88, 1.94, 1.99 and 2.16 Å; nearest metal Ga at 2.74 Å", "moved_from_there_Å": 1.37, "initial-state_shift_in_r²SCAN_eV": -0.23, "of_which_the_change_from_the_perfect_film_eV": -0.62, "shift_with_the_hole_eV": {"r²SCAN": -0.57, "LAK": -0.62, "HSE06": -0.59}}], "other_atoms_within_4_Å": {"columns": "the atom (and its neighbours), its distance from the defect in Å, its initial-state shift in r²SCAN, and the change in that from the perfect film, in eV", "rows": ["Ga 26 (4 O and 1 H, was 4 O) 1.76 -0.22 -0.35", "O 84 (InGa2) 2.46 0.16 -0.47", "O 101 (GaZn2) 2.81 -0.24 -0.31", "Zn 43 (4 O, was 5 O) 2.90 -0.42 -0.12", "O 78 (GaZn3) 2.92 -0.30 -0.37", "O 144 (In2Zn, was In3) 2.96 -0.94 -0.57", "Ga 35 (4 O) 3.02 -0.23 -0.12", "O 87 (InGaZn) 3.09 -0.03 -0.27", "O 124 (InGaZn, was InGaZn2) 3.33 -0.40 -0.73", "Ga 21 (4 O) 3.33 -0.06 0.12", "O 141 (GaZn2) 3.35 -0.18 0.17", "O 154 (InGaZn, was InGaZn2) 3.36 -0.31 -0.11", "O 108 (GaZn2) 3.40 -0.32 -0.05", "Zn 69 (4 O) 3.58 0.05 -0.35", "Ga 33 (4 O) 3.60 -0.23 -0.43", "O 129 (In3Ga) 3.61 -0.17 -0.43", "In 8 (6 O, was 5 O) 3.75 -0.45 -0.78", "O 119 (InGaZn2) 3.99 0.35 -0.46"]}, "initial-state_shifts_in_r²SCAN_of_the_cell's_90_O": {"mean_change_from_the_perfect_film_of_the_12_within_4_Å_eV": -0.42, "greatest_eV": {"here": 0.59, "at_the_same_sites_in_the_perfect_film": 0.81}, "number_over_+0.8_eV": {"here": 0, "at_the_same_sites_in_the_perfect_film": 1}}, "rough_addition_to_the_shifts_beside_the_defect_if_it_were_alone,_with_no_background_or_free_carriers,_as_a_point_charge_in_the_film's_calculated_static_permittivity_eV": -0.23, "mean_seconds_for_one_hole_on_16_vCPUs,_with_the_last_two_starting_from_r²SCAN's_orbitals": {"the start in PBEsol": 390, "r²SCAN": 510, "LAK": 638, "HSE06": 3273}, "run_times": ["r²SCAN ground state, with core levels and field gradients, in VASP, 2 runs (162 to 163 atoms): 615 to 815 s each on 16 vCPUs (AMD EPYC).", "single points with a core hole in r²SCAN, then LAK, then HSE06, in VASP, 2 runs (163 atoms): 4,754 to 4,873 s each on 16 vCPUs (AMD EPYC).", "LAK ground state, with core levels and field gradients, in VASP (163 atoms): 1,236 s on 16 vCPUs (AMD EPYC).", "HSE06 ground state, with core levels and field gradients, in VASP (163 atoms): 3,929 s on 16 vCPUs (AMD EPYC)."]}